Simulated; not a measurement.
{"formula": "Pb3TiO6", "space_group": "Cmc2_1", "property": "lattice thermal conductivity", "of": {"temperature_K": 300}, "method": {"name": "harmonic phonons by finite displacements in r²SCAN+rVV10", "program": "Our DFT code for the forces and phonopy 4.13 for the interpolation, with our own scripts for the force constants and sums", "known_error": "In our tests of r²SCAN, 11 of 136 crystals with a measured structure had an imaginary mode, and in 7 crystals whose lowest mode was at 20i to 73i cm⁻¹, VASP's lay within 9 cm⁻¹ of it."}, "notes": ["The vibrations are calculated without spin–orbit coupling, which can shift them with such heavy atoms.", "The remaining notes are on the crystal's structure and ground state.", "The gap in r²SCAN+rVV10 is typically 20 to 30% too narrow, by our tests."], "caution": "Some of these results are doubtful; see the notes after them.", "values": {"conductivity_W_per_m_K": null}, "structure": {"cell": {"a": 9.334, "b": 12.053, "c": 5.408}, "sites": [["Pb", "4a", 0, 0.0919, 0], ["Pb", "8b", 0.1881, 0.3978, 0.0476], ["Ti", "4a", 0, 0.273, 0.5681], ["O", "4a", 0, 0.2339, 0.2411], ["O", "4a", 0, 0.4176, 0.5874], ["O", "8b", 0.1473, 0.0175, 0.2757], ["O", "8b", 0.1477, 0.2152, 0.7595]], "relaxed_in": "r²SCAN+rVV10", "starting_structure": "a calculated one from the Alexandria database"}, "ground_state": {"method": "r²SCAN+rVV10", "program": "our DFT code", "energy_above_hull_meV_per_atom": 113, "magnetic_order": "none"}, "notes_on_the_results": {"notes": ["No conductivity was calculated, since the Boltzmann equation needs every phonon to be real.", "There are imaginary modes at 6 of the 6 wavevectors that were calculated. The lowest calculated mode is 69i cm⁻¹ at Γ. It has 94% of its kinetic energy on O. O moves furthest. So the crystal would distort at 0 K, unless zero-point motion prevents it. Heat can make such a structure stable, which harmonic phonons can't show."]}, "run_times": {"this_property": ["Our DFT code, r²SCAN+rVV10 single point (20 atoms, 96 k-points): 55 s on 4 vCPUs (AMD EPYC).", "Our DFT code, r²SCAN+rVV10 single point, 145 runs: from 10 s (20 atoms, 96 k-points) to 51 s (40 atoms, 48 k-points) on 16 vCPUs, summing to 77 min.", "Our DFT code, r²SCAN DFPT permittivity and Born charges with their ground state (20 atoms, 54 k-points, further k-points of its own for the field's response): 3.6 min on 4 vCPUs (Intel Xeon Platinum 8259CL).", "phonopy, phonon spectrum and thermal properties from given force constants (20 atoms): 5 s on 4 vCPUs (AMD EPYC).", "phonopy, phonon density of states from given force constants (20 atoms): 3 s on 4 vCPUs (AMD EPYC).", "Together these used 21 vCPU-hours."]}}